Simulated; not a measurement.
{"formula": "KPb2Cl5", "space_group": "P2_1/c", "property": "the elastic constants, and the bulk, shear and Young's moduli", "method": {"name": "small strains, starting from the crystal as relaxed in LAK", "program": "VASP 6.6.1", "run_in": "LAK", "as_run": ["VASP strained the relaxed crystal, in LAK."], "in_general": "The cell is strained slightly along each independent direction, its atoms are relaxed, and the elastic constants are read from the stresses, in the ground state's own method and magnetic order. The moduli are Hill's means for a dense polycrystal at 0 K. They say how a perfect crystal gives at first, and nothing of when it yields or breaks. Our DFT code, VASP or ABINIT gives the forces and stresses, and our own scripts fit the constants to them. Outside our DFT code they also relax the atoms, and they correct VASP's stress for its cutoff."}, "notes": ["VASP strained the relaxed crystal, in LAK."], "values": {"bulk_modulus_in_GPa": 26, "shear_modulus_in_GPa": 12, "Young's_modulus_in_GPa": 31}, "structure": {"cell": {"a": 8.904, "b": 8.046, "c": 12.715, "beta": 90.04}, "sites": [["K", "4e", 0.0092, 0.0437, 0.3279], ["Pb", "4e", 0.2422, 0.5655, 0.494], ["Pb", "4e", 0.5104, 0.0045, 0.3256], ["Cl", "4e", 0.041, 0.1764, 0.0882], ["Cl", "4e", 0.2601, 0.6906, 0.7204], ["Cl", "4e", 0.2644, 0.1563, 0.8113], ["Cl", "4e", 0.2729, 0.5376, 0.9981], ["Cl", "4e", 0.4591, 0.1648, 0.1002]], "relaxed_in": "LAK", "starting_structure": "a measured one from the Crystallography Open Database"}, "notes_on_the_results": {"notes": ["Elastic constants in GPa (atoms relaxed under strains of about 1%, x along a and y in the plane of a and b): C₁₁ = 44.6, C₁₂ = 19.8, C₁₃ = 21.8, C₂₂ = 37.7, C₂₃ = 17.2, C₃₃ = 40.3, C₄₄ = 12.5, C₅₅ = 11.7, C₆₆ = 14.5, C₁₅ = 1.2, C₂₅ = 0.3, C₃₅ = −0.2, C₄₆ = −0.2.", "A polycrystal, by Hill's mean: bulk modulus 26.5 GPa, shear modulus 11.9 GPa, Young's modulus 31.0 GPa, Poisson's ratio 0.31."]}, "run_times": {"this_calculation": ["The learned potential PET-OMat, finite-difference Hessian to precondition DFT's relaxation, 9 runs (32 atoms): 14 to 22 s each on 4 vCPUs (AMD EPYC), summing to 2.9 min.", "VASP, LAK relaxation in a fixed cell for the elastic constants, 9 runs (32 atoms, 24 k-points): from 18 min (4 steps) to 69 min (10 steps) on 32 vCPUs, summing to 6.1 h.", "Together these used 196 vCPU-hours."]}}